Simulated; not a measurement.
{"formula": "Cd3PCl3", "space_group": "P-3m1", "property": "lattice thermal conductivity", "of": {"temperature_K": 300}, "method": {"name": "the phonons' Boltzmann equation with three-phonon, four-phonon and isotope scattering, and wave-like tunnelling between branches, on forces from r²SCAN+rVV10", "program": "The DFT code, phono3py 4.13 and FourPhonon 1.3, with our own scripts for the force constants", "known_error": "In our test of r²SCAN near 300 K on 7 crystals with such strongly damped phonons, it was typically a factor of 1.4 from the measured value, and mostly too low."}, "notes": ["The conductivity is a mean over directions, for the perfect lattice as it is at 0 K, whether or not that survives to this temperature.", "The force constants were fitted to the forces in 86 randomly displaced supercells, with Born charges found by perturbation theory with r²SCAN.", "The strongest bonds set the cubic forces' share, which says little of a loosely held atom.", "The carriers' medians are weighted by the heat that each mode carries, and that of the free path needn't be the product of the other two. These medians follow whichever modes still carry the heat, so more scattering can raise them.", "Branches are counted from the lowest at each wavevector.", "The phonons' mesh has 729 wavevectors, and a listed mode's share of the heat is that of all its equivalent wavevectors together. The modes nearest Γ also stand for the longer waves that the mesh misses, so their shares, and those of the lowest frequencies, depend on the mesh. The four-phonon rates are sampled at random, so the lifetime and share of a mode that is scattered mostly that way can be far off.", "Tunnelling between branches is in the conductivity, and is left out of the shares of the heat and of the medians.", "An element's sites are numbered in the order in which the structure lists them.", "Wavevectors q are in the reciprocal axes of the conventional cell.", "The remaining notes are on the crystal's structure and ground state.", "The gap in r²SCAN+rVV10 is typically 20 to 30% too narrow, by our tests."], "caution": "Some of these results are doubtful; see the notes after them.", "values": {"conductivity_W_per_m_K": 0.87, "conductivity_by_axis_W_per_m_K": {"a": 0.98, "b": 0.98, "c": 0.63}, "isotopically_pure_conductivity_W_per_m_K": 0.87, "conductivity_in_100_nm_grains_W_per_m_K": 0.7, "conductivity_by_axis_within_one_100_nm_grain_W_per_m_K": {"a": 0.79, "b": 0.79, "c": 0.52}, "frequency_below_which_heat_is_carried_in_100_nm_grains_cm-1": {"50%": 34, "90%": 150}, "percent_of_heat_by_the_lowest_three_branches_in_100_nm_grains": 51, "lattice_thermal_diffusivity_mm2_per_s": 0.57, "isochoric_heat_capacity_MJ_per_m3_K": 1.53, "heat_carriers": {"median_free_path_nm": 12, "median_speed_km_per_s": 1.5, "median_lifetime_ps": 6.7, "percent_of_heat_capacity_that_carries_half_the_heat": 0.79}, "frequency_below_which_heat_is_carried_cm-1": {"50%": 26, "90%": 124}, "percent_of_heat_by_frequency_cm-1": {"0 to 25": 49, "25 to 50": 27, "50 to 75": 10, "75 to 100": 1, "100 to 125": 3, "125 to 150": 2, "150 to 175": 2, "175 to 200": 1, "200 to 225": 1, "over 225": 5}, "percent_of_heat_by_branch": {"1": 24, "2": 25, "3": 13, "4": 5, "5": 3, "6": 4, "7 to 42": 27}, "modes_that_carry_the_most_heat": [{"branch": 3, "at": "q = (1/9, 0, 0)", "equivalent_wavevectors": 6, "frequency_cm-1": 21, "speed_km_per_s": 3.6, "lifetime_ps": 30, "percent_of_heat": 9.6}, {"branch": 1, "at": "q = (1/9, 0, 0)", "equivalent_wavevectors": 6, "frequency_cm-1": 9, "speed_km_per_s": 1.6, "lifetime_ps": 85, "percent_of_heat": 5.5}, {"branch": 2, "at": "q = (1/9, 0, 0)", "equivalent_wavevectors": 6, "frequency_cm-1": 10, "speed_km_per_s": 1.7, "lifetime_ps": 53, "percent_of_heat": 3.9}, {"branch": 2, "at": "q = (1/9, 0, 1/9)", "equivalent_wavevectors": 6, "frequency_cm-1": 13, "speed_km_per_s": 1.7, "lifetime_ps": 45, "percent_of_heat": 2.9}, {"branch": 2, "at": "q = (0, 1/9, 1/9)", "equivalent_wavevectors": 6, "frequency_cm-1": 13, "speed_km_per_s": 1.7, "lifetime_ps": 43, "percent_of_heat": 2.6}, {"branch": 1, "at": "q = (1/9, 1/9, 1/9)", "equivalent_wavevectors": 12, "frequency_cm-1": 18, "speed_km_per_s": 1.6, "lifetime_ps": 26, "percent_of_heat": 2.3}, {"branch": 1, "at": "q = (0, 1/9, 1/9)", "equivalent_wavevectors": 6, "frequency_cm-1": 12, "speed_km_per_s": 1.5, "lifetime_ps": 42, "percent_of_heat": 2.1}, {"branch": 1, "at": "q = (1/9, 1/9, 0)", "equivalent_wavevectors": 6, "frequency_cm-1": 16, "speed_km_per_s": 1.6, "lifetime_ps": 41, "percent_of_heat": 2.0}], "heat_capacity_weighted_anharmonic_linewidth_percent_of_frequency": 6.3, "cubic_forces_at_classical_thermal_displacements_percent_of_harmonic": 21, "four_phonon_percent_of_heat_carrying_phonons_scattering": 30, "tunnelling_percent_of_conductivity": 21}, "structure": {"cell": {"a": 7.633, "c": 7.101}, "sites": [["Cd", "1a", 0, 0, 0], ["Cd", "2d", "1/3", "2/3", 0.0073], ["Cd", "3f", 0.5, 0, 0.5], ["P", "2d", "1/3", "2/3", 0.3519], ["Cl", "6i", 0.1695, 0.8305, 0.8026]], "relaxed_in": "r²SCAN+rVV10", "starting_structure": "a calculated one from the Materials Project"}, "ground_state": {"method": "r²SCAN+rVV10", "program": "dft", "energy_above_hull_meV_per_atom": 4, "magnetic_order": "none"}, "notes_on_the_results": {"notes": ["The conductivity would be 40% higher without four-phonon scattering, and unchanged in the relaxation-time approximation.", "Our own correction for the longest sound waves, which phono3py's mesh samples poorly, gives 11% of the conductivity.", "The grains' walls are taken to scatter every phonon. The conductivity in grains includes 0.19 W/(m K) of tunnelling, which was calculated again with the walls' scattering added to the modes' widths. The values by axis within one grain include tunnelling.", "Tunnelling isn't calculated again for the mean values without four-phonon scattering and with one isotope of each element, but is held at 0.19 W/(m K).", "By the fitted force constants, the lowest optical mode at Γ is 24 cm⁻¹, moving the atoms mostly perpendicular to c, with 99% of its kinetic energy on Cd (99% on Cd3); and the lowest mode of the waves that double the cell, at A, is 23 cm⁻¹, moving the atoms mostly perpendicular to c, with 95% of its kinetic energy on Cd (95% on Cd3). Under 40 cm⁻¹ the fit can be off by tens of cm⁻¹, and can hide a weak instability. A mode can be low because its atoms are heavy, so these shares needn't show which atom is held most loosely.", "At 300 K its phonons are strongly damped. Heat then also shifts their frequencies, which is left out, and can change the value by a third or more.", "A separate calculation of its harmonic spectrum, by frozen waves, found no imaginary mode at its own wavevectors."]}, "run_times": {"this_property": ["Drawing of randomly displaced supercells: 1 s on 4 vCPUs (AMD EPYC).", "r²SCAN+rVV10 single point, 88 runs: from 6 s (56 atoms, 2 k-points) to 31 s (70 atoms, 2×2×2 k-mesh) on 16 vCPUs, summing to 18 min.", "r²SCAN+rVV10 single point, 2 runs (42 atoms, 2 k-points): 13 to 17 s each on 4 vCPUs (AMD EPYC).", "r²SCAN DFPT permittivity and Born charges with their ground state (14 atoms, 48 k-points, further k-points of its own for the field's response): 16 s on 16 vCPUs (AMD EPYC).", "phono3py and FourPhonon, phonon Boltzmann transport with three-phonon scattering and randomly sampled four-phonon processes, after a fit of force constants to given forces (14 atoms, 729 three-phonon q-points): 3.7 min on 16 vCPUs (AMD EPYC).", "Together these used 6.0 vCPU-hours."]}}